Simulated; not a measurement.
{"formula": "C18H15ClN4O2", "space_group": "P-1", "property": "effective masses", "method": {"name": "r²SCAN+rVV10 without spin–orbit coupling or phonons, as the bare bands' conductivity masses, averaged over each edge's carriers at 300 K", "program": "The DFT code and BoltzTraP2 26.3.1"}, "notes": ["A carrier's mass is the harmonic mean over directions.", "The distance to the next band is the least at one k-point, among the states within 0.1 eV of the edge.", "A density-of-states mass gives the effective density of states at 300 K, and can lie under the conductivity mass where a band isn't parabolic.", "Values are capped at 50 mₑ. A heavier mass is only rough, and the interpolation's noise can make it far too light.", "Coordinates of k are in the reciprocal axes of the conventional cell."], "caution": "The crystal's structure or ground state is in some doubt; see the notes after the results.", "values": {"electron_mass_mₑ": 3.2, "electron_masses_by_direction_mₑ": {"at 30° from the normal to the ac plane": 1.7, "at 10° from [1−1−1]": 3.9, "at 20° from a": 13}, "electron_density_of_states_mass_mₑ": 3.4, "effective_density_of_conduction_states_at_300_K_per_cm3": 1.6e+20, "conduction_bottom_at": "zone-boundary point k = (0.5, 0.5, 0.5)", "distance_to_the_next_conduction_band_eV": 0.01, "hole_mass_mₑ": 15, "hole_masses_by_direction_mₑ": {"at 11° from [11−1]": 6.8, "at 23° from [1−1−1]": 23, "at 26° from a": "over 50"}, "hole_density_of_states_mass_mₑ": 9.7, "effective_density_of_valence_states_at_300_K_per_cm3": 7.5e+20, "valence_top_at": "zone-boundary point k = (0.5, 0.5, 0.5)", "distance_to_the_next_valence_band_eV": 0.16}, "structure": {"cell": {"a": 7.535, "b": 7.727, "c": 13.82, "alpha": 79.3, "beta": 81.19, "gamma": 79.07}, "sites": [["C", "2i", 0.0185, 0.1719, 0.251], ["C", "2i", 0.0518, 0.3229, 0.1803], ["C", "2i", 0.0541, 0.5078, 0.8058], ["C", "2i", 0.1179, 0.8085, 0.6647], ["C", "2i", 0.1195, 0.1995, 0.866], ["C", "2i", 0.1258, 0.0073, 0.2353], ["C", "2i", 0.1876, 0.4898, 0.723], ["C", "2i", 0.1963, 0.2834, 0.4903], ["C", "2i", 0.2168, 0.6435, 0.6528], ["C", "2i", 0.2234, 0.4375, 0.4266], ["C", "2i", 0.2528, 0.1735, 0.7862], ["C", "2i", 0.2537, 0.0021, 0.1531], ["C", "2i", 0.2732, 0.1156, 0.4634], ["C", "2i", 0.2738, 0.1605, 0.0868], ["C", "2i", 0.2868, 0.3177, 0.7152], ["C", "2i", 0.3262, 0.4296, 0.3328], ["C", "2i", 0.382, 0.109, 0.3719], ["C", "2i", 0.4089, 0.2631, 0.3067], ["H", "2i", 0.074, 0.625, 0.0671], ["H", "2i", 0.0859, 0.0919, 0.9241], ["H", "2i", 0.1083, 0.8879, 0.2883], ["H", "2i", 0.1148, 0.2878, 0.5617], ["H", "2i", 0.1663, 0.5679, 0.4462], ["H", "2i", 0.3201, 0.6314, 0.5896], ["H", "2i", 0.3255, 0.0395, 0.7829], ["H", "2i", 0.3391, 0.8782, 0.1385], ["H", "2i", 0.3731, 0.1586, 0.0212], ["H", "2i", 0.3906, 0.3019, 0.6524], ["H", "2i", 0.4158, 0.5701, 0.207], ["H", "2i", 0.3976, 0.5176, 0.915], ["H", "2i", 0.4409, 0.9787, 0.3529], ["H", "2i", 0.4432, 0.6356, 0.0526], ["H", "2i", 0.4899, 0.2573, 0.2349], ["O", "2i", 0.3396, 0.5841, 0.2734], ["O", "2i", 0.4745, 0.4081, 0.8961], ["N", "2i", 0.0265, 0.3616, 0.8733], ["N", "2i", 0.1431, 0.9684, 0.6023], ["N", "2i", 0.1768, 0.3176, 0.0996], ["N", "2i", 0.2467, 0.9535, 0.5219], ["Cl", "2i", 0.2581, 0.7616, 0.9495]], "relaxed_in": "r²SCAN+rVV10", "starting_structure": "a measured one from the Crystallography Open Database"}, "ground_state": {"method": "r²SCAN+rVV10", "program": "dft", "energy_above_hull_meV_per_atom": 236, "magnetic_order": "none"}, "notes_on_the_results": {"notes": ["Holes, whose edge lies at the zone-boundary point k = (0.5, 0.5, 0.5): 6.79 mₑ at 11° from [11−1], 23.4 at 23° from [1−1−1] and 190 at 26° from a, with a harmonic mean of 15.4. Their density-of-states mass, with all bands and valleys, is 9.67 mₑ. At the edge's own wavevector, the next band lies 0.20 eV lower. Among the states within 0.1 eV of the edge, that vertical distance falls to about 0.16 eV.", "The remaining notes are on the crystal's structure and ground state.", "In our tests on crystals of molecules, so narrow a gap in r²SCAN+rVV10 was typically 25 to 40% narrower than HSE06's, which may itself be too narrow."], "on_the_method": {"known_error": "We have no test on crystals of molecules or on bands as narrow as its electrons' and holes', whose masses depend strongly on the functional, and whose real carriers often hop as small polarons."}}, "run_times": {"this_property": ["r²SCAN+rVV10 single point with band energies, 5 runs (80 atoms, 18 k-points): from 29 s (bands at 46 k-points) to 2.1 min (bands at 320 k-points) on 16 vCPUs (Intel Xeon), summing to 6.0 min.", "BoltzTraP2, band interpolation and Boltzmann transport (80 atoms, 7 bands, 364 irreducible k-points): 4 s on 4 vCPUs (AMD EPYC).", "Together these used 96 vCPU-minutes."]}}